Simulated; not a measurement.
{"formula": "SrTiO3", "space_group": "Pm-3m", "property": "core-level binding energy in X-ray photoemission", "of": {"line": "Sr 3d5/2"}, "method": {"name": "HSE06 without the valence electrons' spin–orbit coupling, with a core electron taken out of one atom in a supercell of 80 atoms, and the valence electrons relaxed (ΔSCF)", "program": "dft", "known_error": "In our tests without moments, this calculation in HSE06 put 15 measured lines of elements past Ti too low by 0.4 to 2.8 eV, so only differences between one element's crystals should be set against measurements."}, "notes": ["The hole leaves the supercell charged. The DFT code adds 0.37 eV for its periodic images, with the electrons' permittivity of 5.6 that it gives in r²SCAN.", "Counted from the valence band's top, an energy tells as much of that top as of the atom's charge, and a spectrum that is counted from the Fermi level would lie higher.", "The energies are the calculation's own, with no measured line to set their scale. In the supercell, the DFT code's search for a lower state of the electrons was off. Satellites, vibrations and surfaces are left out.", "The remaining notes are on the crystal's structure and ground state.", "The gap in r²SCAN is typically 20 to 30% too narrow, by our tests."], "structure": {"cell": {"a": 3.907}, "sites": [["Sr", "1a", 0, 0, 0], ["Ti", "1b", 0.5, 0.5, 0.5], ["O", "3c", 0, 0.5, 0.5]], "relaxed_in": "r²SCAN", "starting_structure": "a measured one from the Crystallography Open Database"}, "values": {"binding_energy_from_the_valence_band_top_eV": 129.71, "counted_from": "the valence band's top"}, "measured": ["The measured binding energy of the core level of its Sr atoms is 130.54 eV, for the 3d5/2 line, counted from the valence band's top, by x-ray photoemission, on a Nb-doped single crystal (Chambers et al., arXiv:1006.1378, 2010)."], "ground_state": {"method": "r²SCAN", "program": "dft", "energy_above_hull_meV_per_atom": 0, "magnetic_order": "none"}, "notes_on_the_results": {"notes": ["The same calculation in plain r²SCAN gives 131.79 eV. Part of that difference is the core's own, and alike in all of the element's crystals."]}, "run_times": {"this_property": ["HSE06 single point (5 atoms, 128 k-points): 7 s on 16 vCPUs (AMD EPYC).", "r²SCAN DFPT permittivity and Born charges with their ground state (5 atoms, 500 k-points, 500-point k-mesh for the density and further k-points of its own for the field's response): 7 s on 4 vCPUs (Intel Xeon).", "pydefect, image-charge correction: 2 s on 4 vCPUs (AMD EPYC).", "HSE06 ΔSCF core-level binding energy from a ground state and a spin-polarised core-hole run (80 atoms, 2×2×2 k-mesh): 16 min on 16 vCPUs (AMD EPYC).", "r²SCAN single point (5 atoms, 128 k-points): 3 s on 4 vCPUs (AMD EPYC).", "r²SCAN ΔSCF core-level binding energy from a ground state and a spin-polarised core-hole run (80 atoms, 2×2×2 k-mesh): 36 s on 16 vCPUs (AMD EPYC).", "Together these used 4.5 vCPU-hours."]}}